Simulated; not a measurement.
{"formula": "VRhIr", "space_group": "Cmcm", "property": "Mössbauer parameters", "of": {"nucleus": "193Ir"}, "method": {"name": "r²SCAN", "program": "dft", "known_error": "These runs use's own PAW data, which differ from the ground state's."}, "notes": ["Spin–orbit coupling is left out, which can move the gradients at and beside Ir. In our tests it moved some heavy elements' by next to nothing, and Bi's in Bi₂Se₃ by over half.", "Where the asymmetry is near 1, the signs and Vzz's axis say little."], "values": {"sites": {"Ir": {"isomer_shift_mm_per_s": 1.18, "quadrupole_splitting_mm_per_s": 1.34, "Vzz_1e21_V_per_m2": 7.64, "asymmetry": 0.93, "Vzz_axis": "along a"}}}, "structure": {"cell": {"a": 3.697, "b": 11.574, "c": 3.822}, "sites": [["V", "4c", 0, 0.0897, 0.25], ["Rh", "4c", 0, 0.7487, 0.25], ["Ir", "4c", 0, 0.4186, 0.25]], "relaxed_in": "r²SCAN", "starting_structure": "a calculated one from the Alexandria database"}, "ground_state": {"method": "r²SCAN", "program": "dft", "energy_above_hull_meV_per_atom": 65, "magnetic_order": "none"}, "notes_on_the_results": {"notes": ["The parameters are for atoms at rest. Velocities are for the γ ray of 73 keV. The splitting has the sign of eQVzz, for the ground level's tabulated quadrupole moment Q of +751 mb (Stone, IAEA, INDC(NDS)-0833, 2021).", "By Löwdin's projections in the DFT code, Ir's d orbitals hold 7.91 electrons, and dxy + dx²−y² − (dxz + dyz)/2 − dz² is −0.06, with z along the axis of Vzz. These counts move charge from anions to cations, so they compare only between sites with like neighbours, and to about 0.03 electron. A positive imbalance makes Vzz more positive, but uneven p orbitals, which aren't counted, often outweigh it.", "The isomer shift is against Ir metal, from the density at the nucleus by a straight line that is fitted to the measured shifts of 7 sites. So few sites make the known error itself unsure, and five of them are complex ions, which we calculated in salts of our own choice."]}, "run_times": {"this_property": ["r²SCAN single point with electric field gradients (6 atoms, 4,800 k-points): 79 s on 4 vCPUs (Intel Xeon).", "r²SCAN single point with electric field gradients on a coarser k-mesh as a check (6 atoms, 2,304 k-points): 54 s on 4 vCPUs (Intel Xeon).", "r²SCAN single point (6 atoms, 1,080 k-points): 18 s on 4 vCPUs (AMD EPYC).", "Together these used 10 vCPU-minutes."]}}